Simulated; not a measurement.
{"formula": "ZrOSe", "space_group": "P2_13", "property": "band gap", "method": {"name": "HSE06, without phonons or spin–orbit coupling, but for the values that name the coupling", "program": "dft", "known_error": "In our tests on 150 semiconductors to which it gave 1 to 4 eV, HSE06 missed the measured gap by 0.3 eV on average, and was up to about 1 eV too narrow in ionic ones."}, "notes": ["HSE06's band edges were sought on its k-mesh, at points where the ground state's bands lie at or near their edges, and where its own levels pointed to a narrower gap. So a place that symmetry doesn't fix is usually taken from those bands, and is only rough.", "The change that spin–orbit coupling makes to the gap is from HSE06 made self-consistent with it.", "In our tests on 16 gaps under 4 eV, HSE06 with the coupling was 0.2 eV narrower than measured on average, and it can be 1 eV narrower in an ionic crystal.", "Coordinates of k are in the reciprocal axes of the conventional cell."], "structure": {"cell": {"a": 5.845}, "sites": [["Zr", "4a", 0.0779, 0.0779, 0.0779], ["O", "4a", 0.6504, 0.6504, 0.6504], ["Se", "4a", 0.3413, 0.3413, 0.3413]], "relaxed_in": "r²SCAN", "starting_structure": "a calculated one from the Materials Project"}, "values": {"band_gap_eV": 2.95, "gap_type": "indirect", "valence_top_at": "Γ", "conduction_bottom_at": "near k = (0.37, 0.37, 0.37)", "least_direct_gap_eV": 3.62, "least_direct_gap_at": "near k = (0.16, 0, 0.05)", "band_gap_with_spin_orbit_eV": 2.8, "least_direct_gap_with_spin_orbit_eV": 3.5}, "ground_state": {"method": "r²SCAN", "program": "dft", "energy_above_hull_meV_per_atom": 34, "band_gap_eV": 2.36, "magnetic_order": "none"}, "notes_on_the_results": {"notes": ["The remaining notes are on the crystal's structure and ground state.", "An estimate puts this formula's other structure higher. It rests on a stored DFT result in the DFT code's r²SCAN+rVV10, shifted by a fit to the scale of the DFT code's r²SCAN. Only the shift depends on a structure that a learned potential relaxed."]}, "run_times": {"this_property": ["HSE06 single point with band energies (12 atoms, 54 k-points, bands at 3 k-points): 42 s on 16 vCPUs (Intel Xeon).", "r²SCAN+SOC single point with band energies (12 atoms, 32 k-points, with a search for the band edges over many further k-points): 10 s on 16 vCPUs (AMD EPYC).", "HSE06+SOC single point with band energies (12 atoms, 54 k-points, bands at 3 k-points): 3.8 min on 32 vCPUs (AMD EPYC).", "Together these used 2.2 vCPU-hours."]}}